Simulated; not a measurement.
{"formula": "InAl3Te4", "space_group": "P6_3mc", "property": "Raman spectrum", "method": {"name": "harmonic modes at Γ, from force constants by displacements in r²SCAN+rVV10, and Born charges and Raman tensors by perturbation theory in r²SCAN, with Placzek's formula for a powder's areas at 532 nm and 300 K, off resonance", "program": "The DFT code, with our own scripts for the modes, their symmetries and their areas", "known_error": "In our tests on 40 insulators, half of 110 measured Raman lines were met within 1.4%, and nine in ten within 7%; the line of largest area was the one that is measured strongest in 8 of 10 crystals (whose spectra we took from memory), and no efficiency was set against a measured one."}, "notes": ["Strongest means of largest area. Widths aren't calculated, and a narrow line may stand taller.", "Only a few kinds of bond are examined in naming a mode's motion, so it may also stretch others.", "Polar modes are given at their transverse frequencies, with only the Raman area that is scattered within about 15 cm⁻¹ of those. Their longitudinal and oblique waves scatter at other frequencies, and are left out of the lines, the total and the shares.", "Stability away from Γ wasn't calculated.", "The values leave out spin–orbit coupling.", "The remaining notes are on the crystal's structure and ground state.", "Without spin–orbit coupling, a narrow gap in r²SCAN+rVV10 of a compound of Sb, Te, Hg or Tl can be too wide as well as too narrow."], "caution": "Some of these results are doubtful; see the notes after them.", "values": {"lines_allowed_by_symmetry": 22, "strongest_line_cm-1": 99, "strongest_line_percent_of_area": 82, "strongest_line_efficiency_1e-9_per_cm_per_sr": 6100, "total_efficiency_1e-9_per_cm_per_sr": 7500, "lines": [{"frequency_cm-1": 11, "symmetry": "E2", "area_percent_of_strongest": null, "kinetic_energy_and_motion": "Te 65%, In 27%"}, {"frequency_cm-1": 13, "symmetry": "E2", "area_percent_of_strongest": null, "kinetic_energy_and_motion": "Te 81%, Al 17%"}, {"frequency_cm-1": 18, "symmetry": "E1", "area_percent_of_strongest": null, "kinetic_energy_and_motion": "Te 74%"}, {"frequency_cm-1": 33, "symmetry": "A1", "area_percent_of_strongest": null, "kinetic_energy_and_motion": "Te 74%"}, {"frequency_cm-1": 42, "symmetry": "E1", "area_percent_of_strongest": null, "kinetic_energy_and_motion": "Te 72%, In 18%"}, {"frequency_cm-1": 42, "symmetry": "E2", "area_percent_of_strongest": null, "kinetic_energy_and_motion": "Te 72%, In 18%"}, {"frequency_cm-1": 49, "symmetry": "E2", "area_percent_of_strongest": null, "kinetic_energy_and_motion": "Te 85%"}, {"frequency_cm-1": 50, "symmetry": "E1", "area_percent_of_strongest": null, "kinetic_energy_and_motion": "Te 85%"}, {"frequency_cm-1": 93, "symmetry": "A1", "area_percent_of_strongest": 7, "kinetic_energy_and_motion": "Te 94%"}, {"frequency_cm-1": 99, "symmetry": "A1", "area_percent_of_strongest": 100, "kinetic_energy_and_motion": "Te 96%"}, {"frequency_cm-1": 147, "symmetry": "E1", "area_percent_of_strongest": 1, "kinetic_energy_and_motion": "In 52%, Te 48%; stretches In–Te"}, {"frequency_cm-1": 147, "symmetry": "E2", "area_percent_of_strongest": "<1", "kinetic_energy_and_motion": "In 52%, Te 48%; stretches In–Te"}, {"frequency_cm-1": 185, "symmetry": "A1", "area_percent_of_strongest": 7, "kinetic_energy_and_motion": "In 58%, Te 39%; stretches In–Te"}, {"frequency_cm-1": 255, "symmetry": "E1", "area_percent_of_strongest": "<1", "kinetic_energy_and_motion": "Al 83%, Te 17%; stretches Al–Te"}, {"frequency_cm-1": 255, "symmetry": "E2", "area_percent_of_strongest": "<1", "kinetic_energy_and_motion": "Al 83%, Te 17%; stretches Al–Te"}, {"frequency_cm-1": 257, "symmetry": "E2", "area_percent_of_strongest": "<1", "kinetic_energy_and_motion": "Al 84%, Te 16%; stretches Al–Te"}, {"frequency_cm-1": 257, "symmetry": "E1", "area_percent_of_strongest": "<1", "kinetic_energy_and_motion": "Al 84%, Te 16%; stretches Al–Te"}, {"frequency_cm-1": 259, "symmetry": "E1", "area_percent_of_strongest": 1, "kinetic_energy_and_motion": "Al 84%, Te 16%; stretches Al–Te"}, {"frequency_cm-1": 259, "symmetry": "E2", "area_percent_of_strongest": "<1", "kinetic_energy_and_motion": "Al 84%, Te 16%; stretches Al–Te"}, {"frequency_cm-1": 273, "symmetry": "A1", "area_percent_of_strongest": "<1", "kinetic_energy_and_motion": "Al 83%, Te 17%; stretches Al–Te"}, {"frequency_cm-1": 362, "symmetry": "A1", "area_percent_of_strongest": 2, "kinetic_energy_and_motion": "Al 89%; stretches Al–Te"}, {"frequency_cm-1": 433, "symmetry": "A1", "area_percent_of_strongest": 2, "kinetic_energy_and_motion": "Al 98%; stretches Al–Te"}], "optical_modes_by_where_symmetry_allows_them": {"Raman": "8E2", "Raman and infrared": "7A1 + 7E1", "neither Raman nor infrared": "8B1"}, "mean_electronic_permittivity": 7.39}, "structure": {"cell": {"a": 4.131, "c": 34.981}, "sites": [["In", "2a", 0, 0, 0], ["Al", "2a", 0, 0, 0.0758], ["Al", "2b", "1/3", "2/3", 0.2494], ["Al", "2b", "1/3", "2/3", 0.3227], ["Te", "2a", 0, 0, 0.2138], ["Te", "2a", 0, 0, 0.3581], ["Te", "2b", "1/3", "2/3", 0.1113], ["Te", "2b", "1/3", "2/3", 0.9576]], "relaxed_in": "r²SCAN+rVV10", "starting_structure": "a calculated one, made by putting other elements into a structure from the Materials Project or the Crystallography Open Database and relaxing it with the learned potential PET-OMat"}, "ground_state": {"method": "r²SCAN+rVV10", "program": "dft", "energy_above_hull_meV_per_atom": 15, "magnetic_order": "none"}, "notes_on_the_results": {"notes": ["Its lines under 50 cm⁻¹ aren't counted among the strongest, in the shares or in the efficiencies. They lie close to the laser's own line, and their areas go nearly as the inverse square of an unsure frequency. As calculated, and in percent of the strongest line above 50 cm⁻¹, those areas are 5 at 11, 2 at 13, 2 at 18, under 1 at 33, 10 at 42, under 1 at 42, under 1 at 49 and 12 at 50 cm⁻¹.", "In the vibration at 99 cm⁻¹, with the largest move of an atom taken as 0.1 Å, the first-order changes of length include +0.07 Å for Al–Al (2.56 Å long), +0.05 Å for In–Al (2.65 Å long), +0.02 to +0.03 Å for Al–Te (2.69 Å long) and +0.02 Å for In–Te (2.81 Å long).", "For the three strongest lines above 50 cm⁻¹, the sites with at least 15% of the kinetic energy are: Te1 (34%), Te2 (34%) and Te3 (18%) in the A1 line at 99 cm⁻¹; Te3 (41%), Te4 (23%) and Te2 (15%) in the A1 line at 93 cm⁻¹; In (58%) and Te4 (34%) in the A1 line at 185 cm⁻¹. An element's sites are numbered in the structure's order.", "With a least direct gap of only 1.74 eV in r²SCAN+rVV10, the Raman strengths are rough, and in our test a gap of 1.2 eV gave ZnO the wrong strongest line. They grow fast as a gap narrows, so any error in the gap shows in them, and a laser of 2.33 eV that is near the real gap, or above it, gives other strengths, by resonance.", "The lowest frequency is too near zero to tell whether the crystal would distort, since for such a vibration a real one under 20 cm⁻¹ can't be told from an imaginary one."]}, "run_times": {"this_property": ["r²SCAN+rVV10 finite-difference Γ-point phonons with their ground state (16 atoms, 49 k-points): 2.4 min on 16 vCPUs (Intel Xeon).", "r²SCAN DFPT permittivity and Born charges with their ground state (16 atoms, 49 k-points, 162-point k-mesh for the density and further k-points of its own for the field's response): 1.7 min on 16 vCPUs (Intel Xeon).", "r²SCAN DFPT Raman tensors and χ⁽²⁾ with their ground state (16 atoms, 36 k-points, 242-point k-mesh for the density and further k-points of its own for the field's response): 7.5 min on 16 vCPUs (Intel Xeon).", "Together these used 3.1 vCPU-hours."]}}